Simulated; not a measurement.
{"formula": "TlCuNpTe3", "space_group": "Cmcm", "property": "electric field gradients and quadrupole couplings", "method": {"name": "r²SCAN+rVV10", "program": "dft", "known_error": "In our tests on 74 crystals, none a known magnet or with a U, 83 quadrupole couplings lay typically 10% from the measured ones, but small ones can be far off, and in four salts with nearly degenerate d orbitals Fe's Mössbauer splittings were mostly 1.6 to 3 times too large."}, "notes": ["The gradients are for atoms at rest. Vzz is the tensor's principal value of largest size. A coupling is the size of eQVzz/h, for the isotope's tabulated quadrupole moment Q (Stone, IAEA, INDC(NDS)-0833, 2021). A site's number counts its element's sites in the structure's order.", "Spin–orbit coupling is left out, which can move the gradients at and beside Tl, Np and Te. In our tests it moved some heavy elements' by next to nothing, and Bi's in Bi₂Se₃ by over half.", "We haven't compared a gradient at Tl with measurement, so the known error doesn't cover it.", "The gradients are those of the magnetic state, whose order, uneven filling of the orbitals or slight distortion can give a site a gradient or an asymmetry that the structure's symmetry forbids. Where it makes a site's atoms differ, the largest is given. An NQR line leaves out the hyperfine field of that order, which would split it.", "The remaining notes are on the crystal's structure and ground state.", "A partly filled 5f shell has several states in r²SCAN, and a calculation can end in one that is up to 0.1 eV per atom above the lowest, with another gap and another ranking of the magnetic orders.", "The ground state's moments on neptunium are the spins alone, without the orbital moments that spin–orbit coupling brings. The real moments on neptunium, and their order, may be quite different, or they may vanish.", "With moments on an open 5f shell, the gap in r²SCAN+rVV10 was typically one to two thirds of HSE06's in our tests, both without spin–orbit coupling, which may narrow them.", "r²SCAN+rVV10 can choose the wrong magnetic order, or give one to a crystal that really has none."], "caution": "Some of these results are doubtful; see the notes after them.", "structure": {"cell": {"a": 4.29, "b": 15.106, "c": 11.3}, "sites": [["Tl", "4c", 0, 0.2486, 0.25], ["Cu", "4c", 0, 0.5332, 0.25], ["Np", "4a", 0, 0, 0], ["Te", "4c", 0, 0.9298, 0.25], ["Te", "8f", 0, 0.3643, 0.564]], "relaxed_in": "r²SCAN+rVV10", "starting_structure": "a calculated one from the Open Quantum Materials Database"}, "values": {"sites": {"Tl": {"Vzz_1e21_V_per_m2": -4.23, "asymmetry": 0.59}, "Cu": {"Vzz_1e21_V_per_m2": -0.25, "asymmetry": 0.67, "Vzz_axis": "along a", "isotope": "63Cu", "quadrupole_coupling_size_MHz": 1.33, "highest_NQR_line_MHz": 0.715}, "Np": {"Vzz_1e21_V_per_m2": null}, "Te1": {"Vzz_1e21_V_per_m2": -13.0, "asymmetry": 0.92}, "Te2": {"Vzz_1e21_V_per_m2": 12.5, "asymmetry": 0.22}}}, "ground_state": {"method": "r²SCAN+rVV10", "program": "dft", "energy_above_hull_meV_per_atom": 7, "magnetic_order": "antiferromagnetic"}, "notes_on_the_results": {"notes": ["In 10²¹ V/m², Vzz comes out as +3.12 (asymmetry 0.19) at Np. That isn't given as a value, since the f shell may be partly filled, and this calculation can't be relied on for which of its orbitals are filled.", "By Löwdin's projections, Cu's d orbitals hold 9.78 electrons, and dxy + dx²−y² − (dxz + dyz)/2 − dz² is −0.02, with z along the axis of Vzz. These counts move charge from anions to cations, so they compare only between sites with like neighbours, and to about 0.03 electron. A positive imbalance makes Vzz more positive, but uneven p orbitals, which aren't counted, often outweigh it.", "Where the asymmetry is near 1, Vzz's sign and axis say little.", "The remaining notes are on the crystal's structure and ground state.", "The ground state's band edges weren't searched for again with spin–orbit coupling, so its gap with that may be too wide."]}, "run_times": {"this_property": ["r²SCAN+rVV10 single point with electric field gradients (24 atoms, 60 k-points, spin-polarised): 3.2 min on 16 vCPUs (Intel Xeon).", "r²SCAN+rVV10 single point (24 atoms, 60 k-points, spin-polarised): 1.8 min on 16 vCPUs (AMD EPYC).", "Together these used 80 vCPU-minutes."]}}